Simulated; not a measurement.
{"formula": "Zr3Ni3Zn", "space_group": "Cmcm", "property": "plasma frequency and Fermi velocity", "method": {"name": "r²SCAN", "program": "The DFT code and BoltzTraP2 26.3.1", "known_error": "In our tests on 28 metals, its plasma frequencies missed the measured ones by 13% in the median and were mostly too high, most of all in the magnets Fe and FeSn, at 1.7 and 2.6 times the measured."}, "notes": ["BoltzTraP2 interpolated the bands from 430 irreducible k-points. The sums over the Fermi surface are at 300 K, without spin–orbit coupling. The plasma frequency is Drude's, unscreened. All electrons are taken to have one mean free path λ, which isn't calculated. Correlations that make electrons heavier are left out."], "structure": {"cell": {"a": 3.938, "b": 9.302, "c": 12.315}, "sites": [["Zr", "4c", 0, 0.0199, 0.25], ["Zr", "8f", 0, 0.3, 0.1053], ["Ni", "4c", 0, 0.7442, 0.25], ["Ni", "8f", 0, 0.4121, 0.5949], ["Zn", "4a", 0, 0, 0]], "relaxed_in": "r²SCAN", "starting_structure": "a calculated one from the Alexandria database"}, "values": {"plasma_frequency_eV": 3.09, "rms_fermi_velocity_1e5_m_per_s": 2.56, "resistivity_times_mean_free_path_1e-16_ohm_m2": 14.6, "lowest_plasma_frequency_eV": 2.11, "highest_plasma_frequency_eV": 4.38, "resistivity_times_mean_free_path_along_best_axis_1e-16_ohm_m2": 8.09, "resistivity_times_mean_free_path_along_worst_axis_1e-16_ohm_m2": 25.7}, "ground_state": {"method": "r²SCAN", "program": "dft", "energy_above_hull_meV_per_atom": 55, "magnetic_order": "none"}, "notes_on_the_results": {"notes": ["The plasma frequency is 4.38 eV along a, 2.25 along b and 2.11 along c, with a root mean square of 3.09. On their own k-mesh, these sums have 0.90 states per eV and atom at the Fermi level.", "The resistivity times λ is 8.09 × 10⁻¹⁶ Ω m² along a, 23.4 along b and 25.7 along c, with a harmonic mean of 14.6."]}, "run_times": {"this_property": ["r²SCAN single point with band energies, 5 runs (14 atoms, 240 k-points): from 30 s (bands at 68 k-points) to 66 s (bands at 320 k-points) on 16 vCPUs (Intel Xeon), summing to 3.6 min.", "BoltzTraP2, band interpolation and Boltzmann transport, 3 runs (14 atoms, 12 bands): from 4 s (68 irreducible k-points) to 6 s (430 irreducible k-points) on 4 vCPUs (AMD EPYC), summing to 14 s.", "Together these used 59 vCPU-minutes."]}}